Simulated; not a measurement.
{"formula": "Na2RuO4", "space_group": "P2_1/c", "property": "a calculation that gave no result", "of": {"calculation": "magnetocrystalline anisotropy", "settings": {"functional": "r2SCAN", "self-consistent": false}}, "method": {"name": "magnetocrystalline anisotropy, for the crystal as relaxed in r²SCAN", "program": "dft"}, "notes": ["The remaining notes are on the crystal's structure and ground state.", "r²SCAN can choose the wrong magnetic order, or give one to a crystal that really has none."], "caution": "The crystal's structure or ground state is in some doubt; see the notes after the results.", "structure": {"cell": {"a": 10.635, "b": 7.013, "c": 10.838, "beta": 119.37}, "sites": [["Na", "4e", 0.1489, 0.0823, 0.0795], ["Na", "4e", 0.1946, 0.5431, 0.0897], ["Na", "4e", 0.3125, 0.0153, 0.9132], ["Na", "4e", 0.3441, 0.5011, 0.899], ["Ru", "4e", 0.0003, 0.2432, 0.7514], ["Ru", "4e", 0.4983, 0.7265, 0.7514], ["O", "4e", 0.0176, 0.1448, 0.6115], ["O", "4e", 0.0211, 0.5082, 0.3423], ["O", "4e", 0.1605, 0.1877, 0.407], ["O", "4e", 0.1732, 0.7371, 0.2642], ["O", "4e", 0.3362, 0.2231, 0.7532], ["O", "4e", 0.3345, 0.6388, 0.6126], ["O", "4e", 0.4513, 0.525, 0.1503], ["O", "4e", 0.493, 0.6832, 0.4]], "relaxed_in": "r²SCAN", "starting_structure": "a measured one from the Crystallography Open Database"}, "ground_state": {"method": "r²SCAN", "program": "dft", "energy_above_hull_meV_per_atom": 0, "magnetic_order": "antiferromagnetic"}, "notes_on_the_results": {"notes": ["The anisotropy is not settled, since second variation couldn't be solved, and self-consistent runs alone aren't made for an order of so low a symmetry. The finest k-mesh has 20 points, with a smearing of 0.05 eV.", "The remaining notes are on the crystal's structure and ground state.", "Learned potentials relaxed some other structures of this formula and put them higher, and DFT didn't calculate them, so one may still be lower.", "Without a U, the gap in r²SCAN of a compound with moments on an open d shell can be several times too narrow.", "The ground state leaves out spin–orbit coupling, which is strong on Ru, and can change or remove the moments, and with them the order and any gap."]}, "run_times": {"this_calculation": ["r²SCAN single point with force-theorem magnetic anisotropy, stopped by an error (56 atoms, 20 k-points, spin-polarised): 7.1 min on 16 vCPUs (AMD EPYC).", "r²SCAN single point (56 atoms, 20 k-points, spin-polarised): 88 s on 16 vCPUs (AMD EPYC).", "pymatgen, Ewald sums of magnetic dipoles: 1 s on 4 vCPUs (Intel Xeon).", "Together these used 2.3 vCPU-hours."]}}